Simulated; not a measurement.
{"formula": "KH2PO3S", "space_group": "Cm", "property": "band gap under pressure", "method": {"name": "r²SCAN, from cells of slightly less and more volume with the shape and atoms relaxed, at 0 K", "program": "dft", "known_error": "In our tests of r²SCAN on nine mostly stiff crystals without moments, the gap's dE/d ln V was on average 1.0 eV from the measured one and its dE/dP 7 meV per GPa, though a soft crystal's error per GPa can be many times that."}, "notes": ["The remaining notes are on the crystal's structure and ground state.", "The gap in r²SCAN is typically 20 to 30% too narrow, by our tests."], "structure": {"cell": {"a": 6.51, "b": 6.311, "c": 5.925, "beta": 109.51}, "sites": [["K", "2a", 0, 0, 0], ["H", "4b", 0.1734, 0.1906, 0.5808], ["P", "2a", 0.5003, 0, 0.5001], ["O", "2a", 0.2612, 0, 0.4854], ["O", "4b", 0.1133, 0.305, 0.6627], ["S", "2a", 0.5461, 0, 0.1871]], "relaxed_in": "r²SCAN", "starting_structure": "a measured one from the Crystallography Open Database"}, "values": {"gap_slope_with_pressure_meV_per_GPa": 152, "gap_slope_with_log_volume_eV": -3.77, "least_direct_gap_slope_with_log_volume_eV": -4.18, "hydrostatic_bulk_modulus_GPa": 24.9}, "ground_state": {"method": "r²SCAN", "program": "dft", "energy_above_hull_meV_per_atom": 0, "band_gap_eV": 5.28, "magnetic_order": "none"}, "notes_on_the_results": {"notes": ["With 2% less and more volume (steps of 0.02 in ln V), and the shape and atoms relaxed, the pressure changes by +0.53 and −0.47 GPa, which is a bulk modulus of 24.9 GPa. Each 1% of volume changes a by 0.38%, b by 0.19% and c by 0.45%, and the angles too.", "The r²SCAN gap changes by +76 meV when squeezed and by −75 meV when stretched, so dE/d ln V is −3.77 eV and dE/dP is 151.6 meV per GPa.", "The least direct gap changes by +85 meV when squeezed and by −82 meV when stretched, so its dE/d ln V is −4.18 eV and its dE/dP is 168.0 meV per GPa."]}, "run_times": {"this_property": ["r²SCAN relaxation in a fixed cell, 9 runs (8 atoms, 360 k-points): from 9 s (3 steps) to 20 s (7 steps) on 16 vCPUs (AMD EPYC), summing to 2.1 min.", "r²SCAN single point with band energies, 3 runs (8 atoms, 100 k-points, bands at 80 k-points): 18 to 19 s each on 4 vCPUs (AMD EPYC), summing to 55 s.", "Together these used 38 vCPU-minutes."]}}